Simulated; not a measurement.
{"formula": "RhPSe", "space_group": "P2_13", "property": "dielectric response", "method": {"name": "r²SCAN perturbation theory, at 0 K", "program": "dft", "known_error": "In our tests against measurements, in r²SCAN, electronic permittivities over 5, in transition metals' compounds, were typically 16% too high (12 crystals), and static ones from 20 to 40 were 16% off (20, mostly measured at room temperature)."}, "notes": ["In our tests on crystals that have gaps under 1.5 eV and no Pb or Bi, the electronic permittivity was up to 40% off.", "The indices and the reflectance, at normal incidence, hold well below the gap and above the vibrations, and the polarisability is by Clausius and Mossotti's relation.", "Tensors have x along a and y in the plane of a and b, and a Born tensor is that of the atom at its site's listed position, with a row for each direction of the field.", "The listed frequencies are harmonic, at Γ and transverse, with each degenerate set given once. Stability away from Γ wasn't calculated.", "The static permittivity is for a cell that keeps its shape, so it leaves out any part from a piezoelectric strain.", "The remaining notes are on the crystal's structure and ground state.", "A real form can lie above another if it is made at high pressure or temperature. DFT can also misrank two forms, as r²SCAN puts rutile above anatase, and hcp Co above bcc.", "The gap in r²SCAN is typically 20 to 30% too narrow, by our tests."], "caution": "Some of these results are doubtful; see the notes after them.", "structure": {"cell": {"a": 5.826}, "sites": [["Rh", "4a", 0.0138, 0.0138, 0.0138], ["P", "4a", 0.6135, 0.6135, 0.6135], ["Se", "4a", 0.3847, 0.3847, 0.3847]], "relaxed_in": "r²SCAN", "starting_structure": "a calculated one from the Materials Project"}, "values": {"static_permittivity": 20.5, "electronic_permittivity": 17.4, "ionic_permittivity": 3.13, "refractive_index": 4.17, "principal_refractive_indices": [4.167, 4.167, 4.167], "birefringence": 0.0, "reflectance_below_the_gap": 0.376, "electronic_polarisability_Å3_per_formula_unit": 9.98, "static_permittivity_tensor": [[20.5, 0, 0], [0, 20.5, 0], [0, 0, 20.5]], "electronic_permittivity_tensor": [[17.4, 0, 0], [0, 17.4, 0], [0, 0, 17.4]], "born_charges_e": [{"site": "Rh", "mean": -3.11, "tensor": [[-3.11, -0.67, -0.59], [-0.59, -3.11, -0.67], [-0.67, -0.59, -3.11]]}, {"site": "P", "mean": 2.75, "tensor": [[2.75, 0.27, 0.35], [0.35, 2.75, 0.27], [0.27, 0.35, 2.75]]}, {"site": "Se", "mean": 0.36, "tensor": [[0.36, 0.5, 0.04], [0.04, 0.36, 0.5], [0.5, 0.04, 0.36]]}], "infrared_active_frequencies_cm-1": [148, 210, 216, 243, 251, 357, 381, 395], "permittivity_that_each_adds": [0.21, 0.26, 0.18, 0.07, 0.23, 0.53, 1.22, 0.43], "other_optical_frequencies_cm-1": [146, 159, 225, 232, 343, 368], "highest_polar_longitudinal_frequency_cm-1": 408}, "ground_state": {"method": "r²SCAN", "program": "dft", "energy_above_hull_meV_per_atom": 20, "magnetic_order": "none"}, "notes_on_the_results": {"notes": ["The k-mesh may be coarse for the vibrations. It wasn't refined further, since a small error in their forces would change the static permittivity by under 4%.", "Of the 3.13 that the ions add to the mean permittivity, 1.22 comes from the vibration at 381 cm⁻¹ (kinetic energy 87% P and 11% Rh), 0.53 from that at 357 cm⁻¹ (91% P) and 0.43 from that at 395 cm⁻¹ (86% P and 11% Se). The lowest vibration that adds 0.1 or more is at 148 cm⁻¹ (51% Rh and 40% Se), and adds 0.21. The polar vibrations' mean frequency, weighted by what each adds and taken over inverse squares, is 282 cm⁻¹.", "The lowest optical vibration's kinetic energy is 48% Rh and 42% Se, and the highest one's 86% P and 11% Se.", "The remaining notes are on the crystal's structure and ground state.", "The crystal lies 20 meV per atom above another structure of this formula, one from Alexandria in space group Pca2_1."]}, "run_times": {"this_property": ["r²SCAN DFPT Γ-point phonons, permittivity and Born charges with their ground state (12 atoms, 5×5×5 k-mesh, 5×5×5 k-mesh for the density and further k-points of its own for the field's response): 39 s on 16 vCPUs (AMD EPYC)."]}}